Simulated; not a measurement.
{"formula": "Rb2KAg3P2", "space_group": "R-3m", "property": "spin–orbit splittings at the band edges", "method": {"name": "r²SCAN with spin–orbit coupling", "program": "dft", "known_error": "In our tests on 11 semiconductors with no atom heavier than tellurium, r²SCAN's split-off energies were typically 5% under the measured ones (in Carrier and Wei, arXiv:cond-mat/0403409), while its gaps are usually too narrow, and its spin splittings have had only one test against measurement (Sakano et al., arXiv:1205.3005)."}, "notes": ["The bands, and so the gap, were made self-consistent with spin–orbit coupling, with no atom moved.", "The crystal has an inversion, which with time reversal keeps every level twofold, so no band's spins are split.", "Coordinates of k are in the reciprocal axes of the conventional cell.", "The remaining notes are on the crystal's structure and ground state.", "The gap in r²SCAN+rVV10 is typically 20 to 30% too narrow, by our tests."], "values": {"r²SCAN_gap_without_the_coupling_eV": 1.64, "r²SCAN_gap_with_the_coupling_eV": 1.61, "valence_top_at": "zone-boundary point k = (0, 0, 1.5)", "conduction_bottom_at": "zone-boundary point k = (0, 0, 1.5)", "valence_spin_splitting_meV": 0, "valence_spin_splitting_coefficient_α_eV_Å": 0, "conduction_spin_splitting_meV": 0, "conduction_spin_splitting_coefficient_α_eV_Å": 0}, "structure": {"cell": {"a": 6.032, "c": 20.938}, "sites": [["Rb", "6c", 0, 0, 0.4073], ["K", "3a", 0, 0, 0], ["Ag", "9d", 0.5, 0, 0.5], ["P", "6c", 0, 0, 0.249]], "relaxed_in": "r²SCAN+rVV10", "starting_structure": "a calculated one, made by putting other elements into a structure from the Materials Project or the Crystallography Open Database and relaxing it with the learned potential PET-OMat"}, "ground_state": {"method": "r²SCAN+rVV10", "program": "dft", "energy_above_hull_meV_per_atom": 29, "magnetic_order": "none"}, "notes_on_the_results": {"notes": ["Without the coupling, neither edge is a threefold level that lies clear of the other bands, so no split-off energy is given."]}, "run_times": {"this_property": ["r²SCAN single point, 2 runs (8 atoms): 6 s (196 k-points) and 8 s (50 k-points) on 4 vCPUs.", "r²SCAN single point with band energies, 2 runs (8 atoms, 50 k-points): 8 s (bands at 48 k-points) and 11 s (bands at 12 k-points) on 4 vCPUs.", "r²SCAN+SOC single point with band energies (8 atoms, 50 k-points, with a search for the band edges over many further k-points): 7 s on 16 vCPUs (AMD EPYC).", "Together these used 4.1 vCPU-minutes."]}}